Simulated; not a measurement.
{"formula": "RbP7", "space_group": "Pbcm", "property": "relaxed structure and formation energy", "method": {"name": "r²SCAN+rVV10", "program": "dft"}, "notes": ["A learned potential took the relaxation's first steps, and DFT finished it. No distortion of lower symmetry was looked for, except any that an order of spins or orbitals brings, so the crystal may be unstable against one.", "The hull is built from a list of measured and predicted phases of these elements, in the same method. Most of those were relaxed by a learned potential and then loosely by DFT, which in a few left the potential's cell as it was.", "A label such as P1 counts that element's sites, in the structure's order.", "The formation energy is relative to bcc Rb and black P (measured enthalpies usually start from red P or else from white P, which lies higher).", "Our list of phases has no other structure of this formula, so none was compared.", "The gap in r²SCAN+rVV10 is typically 20 to 30% too narrow, by our tests."], "structure": {"cell": {"a": 8.824, "b": 9.247, "c": 9.686}, "sites": [["Rb", "4c", 0.2072, 0.25, 0], ["P", "4d", 0.0782, 0.6883, 0.25], ["P", "4d", 0.2469, 0.5225, 0.25], ["P", "4d", 0.4464, 0.6561, 0.25], ["P", "8e", 0.1659, 0.6187, 0.6346], ["P", "8e", 0.4036, 0.6777, 0.5909]], "relaxed_in": "r²SCAN+rVV10", "before_relaxation": {"source": "a guess, made by putting other elements into another crystal's structure, and relaxing or resizing it with learned potentials", "space_group": "Pbcm", "cell": {"a": 9.149, "b": 9.427, "c": 9.729}, "sites": [["Rb", "4c", 0.2197, 0.25, 0], ["P", "4d", 0.0762, 0.6726, 0.25], ["P", "4d", 0.2508, 0.5215, 0.25], ["P", "4d", 0.4328, 0.6652, 0.25], ["P", "8e", 0.148, 0.6331, 0.6359], ["P", "8e", 0.3806, 0.6768, 0.5888]]}}, "values": {"formation_energy_eV_per_atom": -0.236, "energy_above_hull_meV_per_atom": 0, "cohesive_energy_eV_per_atom": 3.44, "band_gap_eV": 1.41, "gap_is_direct": false, "least_direct_gap_eV": 1.42, "density_g_per_cm3": 2.54, "volume_Å3_per_atom": 24.7, "magnetic_order": "none", "dimensions_of_bonding": 3, "is_polar": false, "nearest_neighbours_Å": {"P–P": 2.14, "Rb–P": 3.51}, "neighbours": {"Rb": "12 P at 3.51 to 4.00 Å [2 more P at 4.41 Å]", "P1": "3 P (1 at 2.14 and 2 at 2.24 Å) and 2 Rb at 3.54 Å", "P2": "2 P at 2.14 and 2.15 Å (99° apart) and 2 Rb at 3.51 Å", "P3": "3 P (1 at 2.15 and 2 at 2.21 Å) and 2 Rb at 4.00 Å", "P4": "3 P (1 at 2.21, 1 at 2.23 and 1 at 2.24 Å) and 2 Rb at 3.67 and 3.74 Å", "P5": "3 P at 2.21 Å and 1 Rb at 3.61 Å"}, "lowest_mixture_of_other_formulas": [{"formula": "RbP11", "space_group": "P2_1/m", "share_of_atoms": 0.5, "formation_energy_eV_per_atom": -0.164, "structure_is_from": "the Materials Project"}, {"formula": "RbP5", "space_group": "Pmc2_1", "share_of_atoms": 0.5, "formation_energy_eV_per_atom": -0.307, "structure_is_from": "OQMD"}], "energy_above_that_mixture_meV_per_atom": 0}, "notes_on_the_results": {"notes": ["The relaxed crystal is itself among the listed phases, one built by analogy with a form of CsP₇.", "No moments survive from a start with parallel spins.", "The band gap is indirect, from Γ to a point near k = (0, 0, 0.22). At their nearest, the two edges' k-points lie 0.14 Å⁻¹ apart. The least direct gap lies at Γ. Here k is in the reciprocal axes of the conventional cell."], "on_the_method": {"known_error": "On compounds with a large volume per atom in our tests, it missed measured formation enthalpies by 0.06 eV per atom and volumes by 1.7% on average. Its competing phases and elements may have used any of our builds. Put on one zero, their energies agreed within 0.13 meV per atom in nine of ten, but about one magnetic run in fifty ended in another state."}}, "run_times": {"relaxation_and_ground_state": ["The learned potential PET-MAD, first guess at the structure, which DFT may not use (32 atoms): 9 s on 4 vCPUs (AMD EPYC).", "r²SCAN+rVV10 single point, 2 runs (32 atoms): 22 s (54 k-points) and 27 s (3×3×3 k-mesh, spin-polarised) on 16 vCPUs (Intel Xeon).", "r²SCAN+rVV10 relaxation (32 atoms, 3×3×3 k-mesh, 11 steps): 38 s on 16 vCPUs (Intel Xeon).", "r²SCAN+rVV10 single point with band energies, 2 runs (32 atoms, 3×3×3 k-mesh): 10 s (bands at 11 k-points) and 32 s (bands at 48 k-points) on 16 vCPUs (Intel Xeon).", "Together these used 35 vCPU-minutes."]}}